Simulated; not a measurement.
{"formula": "YHfAg6", "space_group": "Pmm2", "property": "orbital make-up of the electronic states", "method": {"name": "r²SCAN, with Löwdin's projections of the states", "program": "our DFT code", "known_error": "In our tests on 61 crystals, our DFT code and VASP agreed within 0.05 eV on a centre and 1 point on a share nine times in ten, but another choice of orbitals often changes a share by 10 to 60% of itself, and typically moves a centre by 0.1 eV, or by 0.3 for an early metal's d and 0.7 for a metal's p."}, "notes": ["Our DFT code projects the states on free atoms' orbitals, made orthogonal by Löwdin's method, and our own script averages over energy, so counts and shares are approximate.", "A shell's centre is the mean energy of the middle 80% of its filled states, over all its element's atoms, and its marks are the means around their 10% and 90% points. Its count includes its share of the bonds, so a formally empty shell has one too.", "Energies are from the Fermi level, and states are counted down to −12 eV, or −17 for Y 4d and Hf 5d. A shell may have gaps between its marks, so its centre is a mean and needn't be a level. Weight in a distant band can pull a mark far out, and the centre too.", "Densities of states are of both spins, and are converged to about 5%, except beside narrow peaks and in dips. Those at the Fermi level are averaged over about 0.1 eV, so beside a steep edge they take in its tail.", "The rest of the states lies in shells that aren't named, such as most elements' outer s, or in no orbital, as between the atoms. Most metals' empty p shells aren't projected on, so their neighbours' counts and shares take in part of that weight.", "The d shell of Y is wide enough to take in part of the neighbours' states, so its weight in the filled states and at the Fermi level can be too high.", "These states are calculated without spin–orbit coupling, which would split Hf 5d."], "values": {"filled_shells": {"Y 4d": {"electrons_per_atom": 2.3, "centre_eV": -2.51, "lower_mark_eV": -6.0, "upper_mark_eV": -0.3}, "Hf 5d": {"electrons_per_atom": 3.1, "centre_eV": -2.25, "lower_mark_eV": -6.1, "upper_mark_eV": -0.3}, "Ag 4d": {"electrons_per_atom": 9.8, "centre_eV": -5.22, "lower_mark_eV": -6.3, "upper_mark_eV": -4.1}}, "states_at_the_fermi_level_per_eV_per_atom": 0.45, "mean_states_per_eV_per_atom_in_ranges_from_the_fermi_level": {"−1.5 to 0 eV": 0.43, "−0.3 to 0 eV": 0.41, "0 to 0.3 eV": 0.48, "0 to 1.5 eV": 0.44}, "shares_at_the_fermi_level_percent": {"Hf 5d": 39, "Y 4d": 19, "Ag 4d": 8, "the rest": 34}, "states_at_the_fermi_level_per_eV_per_atom_of_its_element": {"Y 4d": 0.68, "Hf 5d": 1.41, "Ag 4d": 0.046}}, "structure": {"cell": {"a": 4.9, "b": 6.114, "c": 5.064}, "sites": [["Y", "1a", 0, 0, 0], ["Hf", "1d", 0.5, 0.5, 0.309], ["Ag", "1b", 0, 0.5, 0.9918], ["Ag", "1c", 0.5, 0, 0.3461], ["Ag", "2g", 0, 0.2678, 0.4935], ["Ag", "2h", 0.5, 0.2602, 0.8158]], "relaxed_in": "r²SCAN", "starting_structure": "a calculated one from the Open Quantum Materials Database"}, "ground_state": {"method": "r²SCAN", "program": "our DFT code", "energy_above_hull_meV_per_atom": 54, "magnetic_order": "none"}, "notes_on_the_results": {"notes": ["Within 1.5 eV of the Fermi level the density of states, per eV and atom and averaged over about 0.1 eV, is highest (0.68) at +1.45 eV. Within 1.5 eV of the Fermi level it is lowest (0.35) at +0.95 eV."]}, "run_times": {"this_property": ["Our DFT code, r²SCAN single point with density of states (8 atoms, 294 k-points, 2,002-point k-mesh for the density of states): 36 s on 16 vCPUs (AMD EPYC)."]}}